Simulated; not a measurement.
{"step": "iPr-dad* → 2 CH3CH(CH3)NCH*", "abbreviations": {"iPr-dad": "1,4-diisopropyl-1,4-diazabutadiene, C8H16N2"}, "face": "Ni(111)", "about": "Part of a network of reactions for the thermal atomic layer deposition of Ni on itself. The slab was cut from the crystal at rev-vdW-DF2's lattice (a = 3.497 Å), and is 6.1 Å thick, with its lowest 50% of atoms held. It's a magnet in rev-vdW-DF2, with up to 0.7 μB on an atom, and the learned potentials that proposed its structures take no spin. In rev-vdW-DF2's tests of this slab with Cl, CO and an adatom, a finer k-mesh than the energies' moved an energy of adsorption by up to 0.01 eV (0.8%), a wider cell (where the site was the same) by 0.007 eV (0.4%), and more held layers by 0.01 eV (0.6%), where the percentages are of those energies' mean size. r²SCAN+rVV10 makes the clean slab a stronger magnet than rev-vdW-DF2 does (0.81 μB an atom against 0.65), and can stand apart on it: counted from CH₄ and H₂, it puts a C atom 0.48 eV higher, against at most 0.13 on the pure metals without spin.", "method": "Plane-wave PAW DFT in our DFT code. rev-vdW-DF2 made the structures and vibrations, from starts that learned potentials proposed, and r²SCAN+rVV10, optB88-vdW and RPBE are single points on those structures. optB88-vdW is close kin to rev-vdW-DF2, so their agreement shows little, and RPBE has no dispersion, so it binds large fragments too weakly. A star marks what is adsorbed. Each fragment is alone in its cell on a clean face, where a film that grows is crowded and rough. Energies are electronic, with no zero-point energy unless they say so. The slab is Ni100, with its lowest 50 atoms held, in a cell of 1.32 nm² by 25 Å, with a dipole correction. Its k-mesh is 2×2 shifted for structures and 2×2 shifted for energies, which are extrapolated from a Gaussian smearing of 0.2 eV. Each energy had a search for lower electronic states. rev-vdW-DF2's also tested for a magnet, and the other methods have spin only where it found one. Wavenumbers are with the slab held still, so by the reduced mass the stretch of a bond to one of its atoms is too low, by up to about half where that atom is much the lighter. Reactants and products are each at their lowest found, and apart, from runs that aren't among those timed here. Free molecules and solids were relaxed in rev-vdW-DF2 too, in cells and meshes of their own, and each method has one cutoff for them and the slab. Atoms count as bonded within 1.22 times the sum of their covalent radii plus 0.1 Å, and hollows of different stacking aren't told apart.", "search": "The learned potential PET-MAD began 18 scans and 40 guesses with the bonds half made, and refined the lowest, which it also tried at 24 other places. Another learned potential climbed from 32 copies of the lowest tops. DFT tried 4 of the lowest paths, and a lower one may exist. Moves between sites and conformers are taken to be faster than the step. One calculator jumped between all these structures, which is the likely cause of any warning on its trajectory's energy.", "known_errors": ["Against 15 barriers of small molecules on Ru, Rh, Ir and NiAl, derived from measurements (three are those of functionals that match molecular beams, one of them RPBE), the mean absolute error was 0.41 eV (46% of the mean size) in rev-vdW-DF2, 0.50 (55%) in r²SCAN+rVV10, 0.35 (39%) in optB88-vdW and 0.16 (18%) in RPBE. On average rev-vdW-DF2 put the 7 from the gas 0.56 eV (77%) too low, the 5 splittings on the surface 0.29 eV (31%) too low and the 3 recombinations 0.28 eV (22%) too high. In rev-vdW-DF2, 29 differences between them of over 0.2 eV (0.87 on average) were 58% off, and 86% had the right sign. So rev-vdW-DF2 missed our pass mark (0.2 eV and 25%, with differences under 50% off and 85% right in sign). RPBE met it. Trends between faces are barely tested. No measured case had a halogen, a precursor or a large ligand, or was on Mo or a silicide.", "A random 162 steps were searched again on PET-MAD alone, about three times as hard and from another seed. In rev-vdW-DF2 its top was over 0.1 eV lower (about 14% of a typical barrier) in 24, and that much higher in 11. Only 10 of the lower ones were converged saddles that lead to the products, and those were at most 0.5 eV lower.", "As a test of the program alone, VASP made r²SCAN+rVV10 single points on the same structures for 1099 steps of smaller fragments without spin. Its barriers differed from our DFT code's by a mean 0.004 eV (0.6% of their mean size), and by at most 0.03."], "outcome": "The top is a saddle that was converged on DFT's forces, with a negative curvature along its mode. DFT relaxations from its two sides gave the structures before and after it. Those could stop at 0.05 eV/Å, so either may be a shelf and no true minimum.", "top_above_the_reactants_eV": {"rev-vdW-DF2": 0.45, "r²SCAN+rVV10": 0.59, "optB88-vdW": 0.51, "RPBE": 0.44, "range": "0.15 eV, 30% of their mean size (0.14 eV without RPBE)"}, "top_above_the_free_molecule_eV": {"rev-vdW-DF2": -2.21, "r²SCAN+rVV10": -2.61, "optB88-vdW": -2.14, "RPBE": 0.35, "range": "2.96 eV, 162% of their mean size (0.47 eV without RPBE)", "signs": "differ, but only by RPBE's"}, "reaction_energy_eV": {"rev-vdW-DF2": -0.11, "r²SCAN+rVV10": 0.08, "optB88-vdW": -0.09, "RPBE": -0.33, "range": "0.41 eV, 269% of their mean size (0.19 eV without RPBE)", "signs": "differ"}, "rates": {"about": "By transition-state theory, at kT/h over the highest in free energy of the top and the two sides, with no tunnelling, diffusion or count of equivalent paths. Where two fragments meet, a constant is per site, and is to be multiplied by both coverages. The adsorbate's atoms vibrate harmonically on a rigid slab, with imaginary modes and those under 50 cm⁻¹ raised to that, which understates the entropy of what is loosely bound.", "°C": [200, 300, 400], "forward": {"rev-vdW-DF2_zero_point_change_to_the_top_eV": -0.05, "rev-vdW-DF2_prefactor_over_the_top_at_300_°C_per_s": "1.1e+13", "log10_rate_constant_per_s": {"rev-vdW-DF2": [8.7, 9.5, 10.1], "r²SCAN+rVV10": [7.3, 8.3, 9.1], "optB88-vdW": [8.2, 9.1, 9.7], "RPBE": [8.8, 9.6, 10.2], "range": [1.5, 1.3, 1.1], "range_without_RPBE": [1.4, 1.2, 1.0]}}, "backward": {"rev-vdW-DF2_zero_point_change_to_the_top_eV": 0.01, "rev-vdW-DF2_prefactor_over_the_top_at_300_°C_per_s": "1.8e+12", "log10_rate_constant_per_s": {"rev-vdW-DF2": [6.2, 7.3, 8.0], "r²SCAN+rVV10": [6.7, 7.7, 8.4], "optB88-vdW": [5.9, 7.0, 7.8], "RPBE": [4.0, 5.4, 6.4], "range": [2.7, 2.3, 2.0], "range_without_RPBE": [0.8, 0.7, 0.6]}}, "from_the_gas": {"about": "Of an ideal gas that is trapped at every collision, and then either leaves or takes this step, on 15 sites a nm².", "collisions_per_site_and_s_at_10_Pa": [6800.0, 6200.0, 5700.0], "log10_chance_per_collision": {"rev-vdW-DF2": [0.0, 0.0, 0.0], "r²SCAN+rVV10": [0.0, 0.0, 0.0], "optB88-vdW": [0.0, 0.0, 0.0], "RPBE": [-10.5, -9.8, -9.3], "range": [10.5, 9.8, 9.3], "range_without_RPBE": [0.0, 0.0, 0.0]}}}, "in_rev-vdW-DF2": {"apart": {"iPr-dad*": "N to 2 Ni (×2); C to 1 Ni (×2)", "CH3CH(CH3)NCH*": "C to 2 Ni; N to 2 Ni"}, "along_the_path": {"before": {"eV_against_the_top_on_the_structures_mesh": -0.45, "parting_C12–C14_Å": 1.45, "bonded": "N to 2 Ni (×2); C to 1 Ni (×2)"}, "top": {"eV_against_the_top_on_the_structures_mesh": 0.0, "parting_C12–C14_Å": 1.88, "bonded": "N to 2 Ni (×2); C to 2 Ni (×2)"}, "after": {"eV_against_the_top_on_the_structures_mesh": -0.37, "parting_C12–C14_Å": 2.56, "bonded": "N to 2 Ni (×2); C to 2 Ni (×2)"}}, "at_the_top": {"bonds_to_the_slab_Å": {"N11–Ni(s)": [1.92, 2.02], "C12–Ni(s)": [1.9, 2.17], "C14–Ni(s)": [1.91, 2.16], "N16–Ni(s)": [1.92, 2.03]}, "own_bonds_Å": {"C1–C5": 1.52, "C5–C7": 1.52, "C5–N11": 1.5, "N11–C12": 1.36, "C12–C14": 1.88, "C14–N16": 1.36, "N16–C17": 1.5, "C17–C19": 1.52, "C17–C23": 1.52}, "bader_charge_e": -0.7, "bader_charges_e": {"C1": 0.01, "C5": 0.31, "C7": 0.03, "N11": -1.05, "C12": 0.26, "C14": 0.26, "N16": -1.05, "C17": 0.31, "C19": 0.03, "C23": 0.01}, "work_function_eV": {"clean": 5.34, "with_it": 4.11}, "d_band_centre_of_the_bonded_atoms_when_clean_eV": -1.46, "moment_of_the_cell_μB": {"clean": 64.57, "with_it": 62.87}, "largest_move_of_a_slab_atom_Å": 0.14, "wavenumbers_cm-1": "410i 51 63 75 91 97 118 170 186 193 217 231 251 256 263 275 292 389 394 405 470 481 522 539 637 642 782 788 814 865 892 898 907 923 924 925 1075 1078 1108 1109 1146 1151 1188 1190 1233 1264 1279 1282 1341 1341 1345 1353 1361 1364 1419 1424 1427 1433 1440 1443 1446 1456 2810 2820 2927 2930 2939 2943 2980 2987 2993 2996 3007 3010 3011 3013 3016 3019", "structure_Å": "C1 0.00 0.00 3.48; H2 0.75 -0.55 4.07; H3 -0.48 -0.70 2.78; H4 -0.77 0.37 4.17; C5 0.61 1.19 2.74; H6 -0.21 1.75 2.25; C7 1.34 2.15 3.67; H8 0.64 2.56 4.40; H9 1.79 2.98 3.10; H10 2.14 1.62 4.21; N11 1.51 0.79 1.61; C12 2.28 -0.33 1.64; H13 2.11 -1.08 2.43; C14 4.16 -0.31 1.65; H15 4.34 -1.06 2.43; N16 4.92 0.81 1.61; C17 5.82 1.22 2.74; H18 6.65 1.75 2.23; C19 5.09 2.23 3.62; H20 4.67 3.05 3.02; H21 4.28 1.74 4.18; H22 5.80 2.66 4.34; C23 6.39 0.05 3.52; H24 5.63 -0.47 4.11; H25 6.88 -0.67 2.85; H26 7.15 0.43 4.22; Ni(s) 0.74 -0.34 0.12; Ni(s) 1.96 1.86 0.08; Ni(s) 3.22 -0.48 -0.01; Ni(s) 5.68 -0.33 0.12; Ni(s) 4.47 1.86 0.07"}}, "notes": ["Whatever has over nine atoms other than H is in a wider cell than the rest. Each energy is taken against its own cell's clean slab.", "No barrier was sought between the gas and its adsorbed state."], "run_times": ["a search for a fragment's poses with the learned potential PET-MAD (126 atoms): 1,159 s on 16 vCPUs (AMD EPYC).", "a search for a step's saddles with the learned potential PET-MAD (126 atoms): 810 s on 16 vCPUs (AMD EPYC).", "rev-vdW-DF2 search for a saddle and its ends in our DFT code, with the learned potential PET-MAD choosing the steps, 2 runs (126 atoms): 968 to 4,523 s each on 16 vCPUs (AMD EPYC, Intel Xeon).", "rev-vdW-DF2 relaxation of a slab in our DFT code (100 atoms): 535 s on 16 vCPUs (Intel Xeon).", "rev-vdW-DF2 single point on a slab in our DFT code, with a search for lower electronic states, 3 runs (100 to 126 atoms): 339 to 642 s each on 16 vCPUs (AMD EPYC, Intel Xeon).", "r²SCAN+rVV10 single point on a slab in our DFT code, with a search for lower electronic states, 2 runs (100 to 126 atoms): 732 to 994 s each on 16 vCPUs (AMD EPYC, Intel Xeon).", "optB88-vdW single point on a slab in our DFT code, with a search for lower electronic states, 2 runs (100 to 126 atoms): 524 to 526 s each on 16 vCPUs (Intel Xeon).", "RPBE single point on a slab in our DFT code, with a search for lower electronic states, 2 runs (100 to 126 atoms): 327 to 389 s each on 16 vCPUs (Intel Xeon).", "searches for saddles and their ends with a learned potential, and not DFT (126 atoms): 20 s on one shared H100.", "rev-vdW-DF2 force constants of an adsorbate by finite differences in our DFT code, 5 runs (126 atoms): 1,329 to 3,637 s each on 16 vCPUs (AMD EPYC, Intel Xeon)."]}